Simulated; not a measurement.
{"film": "amorphous In₂O₃", "defect": "one added H", "method": "Plane-wave PAW DFT in VASP 6.6.1, with the potentials In_d, Ga_d_GW, Zn, O and H, at 450 eV, in a periodic amorphous cell of about 72 metal atoms, made self-consistent at the one k-point (¼, ¼, ¼). Each run begins with a rough one in PBEsol, which in a charged cell gives a BRMIX warning, as it starts from neutral atoms. Every run is a single point at a structure that r²SCAN relaxed in our DFT code, in a cell that a learned potential had quenched. A defect's structure is a minimum from a search about one site. It needn't be the lowest there, nor its charge the stable one. The cell has one defect for about 100 O, and a uniform background cancels any charge. Its O are matched to the perfect film's by the least movement, which also names any vacant site, and a distance from the defect is from the nearest of that site and its H. The O K edge is the absorption of X-rays by one O's 1s electron, in the dipole approximation, as the mean of three polarisations. The cell is made self-consistent, without spin, with a whole 1s electron or half of one taken from that O and from the cell, in the meta-GGA r²SCAN or LAK. With that density held, the empty levels are found at four special k-points. A line's energy is its level, plus the cost in total energy of the whole hole in the same functional, plus one constant for each method, which puts crystalline ZnO's highest peak at 537.6 eV, the median of seven published spectra, which span 1.1 eV. Lines are Gaussians, 1 eV wide at half height, and there are no vibrations or excitations of a second electron. Everything is for 528 to 548 eV. The edge is where the cross-section first reaches 0.25 Mb, the mean energy is weighted by it, and a peak is a maximum that stands out by 3% of the highest. An initial-state shift is the depth of r²SCAN's 1s level with no hole, less the mean in the perfect cell. For that, the levels of the half of the atoms that lie furthest from the defect are aligned with the perfect cell's. The O is the hydroxyl's, or at a vacancy the one within 4 Å whose level the vacancy changes most, up or down. It's compared with the O at the same site of the perfect film. A film's spectrum would be the mean over all its O. The initial-state shifts aren't corrected for the charged defect's periodic images or background. In, Ga and Zn count as bonded to O within 2.65, 2.35 and 2.5 Å, and to H within 2.45, 2.2 and 2.25, and H to O within 1.3.", "film's_making": "The film is modelled by 7 cubic, periodic and stoichiometric cells of 180 atoms, with no surface and no hydrogen of their own. A learned potential cooled each from a melt, at 30 K/ps from 1,900 to 700 K, at no pressure. Most compositions were cooled more slowly, but those like this one then tend to crystallise. 5 more of this film's cells were dropped for beginning to crystallise. r²SCAN relaxed the cells to zero pressure, though a cube keeps a shear stress of about 1 GPa, and aged them: it put a vacancy (neutral, and +2) or a proton at each O, or a hydride beside each metal atom, relaxed, undid that and relaxed again, and kept any form that was over 0.04 eV lower with no O–O or metal–metal bond. A wider search can still find lower ones. A sputtered or ALD film isn't made so, and its structure may differ.", "known_errors": "At three sites in r²SCAN with a whole hole, a 3×3×3 mesh in place of the four k-points changed the cross-section by 1% on average, and moved the edge and peaks by at most 0.1 eV, though a faint peak can come or go. No larger cell was tried, and no second code has repeated a spectrum.", "lab_check": "Six measured peaks of crystalline β-Ga₂O₃, In₂O₃ and Mg(OH)₂ were compared with our nearest ones. On the scale that we had fixed beforehand, from the highest peaks of ZnO and MgO, r²SCAN's with a whole hole were 1.0 eV off on average, or 30% of the peaks' spacing, which misses our bar of 15%. That matched different peaks of MgO, so after seeing the spectra we set the scale here on ZnO alone. On it the miss is 0.5 eV (15%) with a whole hole in either functional, which is no fresh test. Half a hole does as well on the oxides, but gives no separate first peak in the hydroxide. The heights weren't checked, and we found no measured spectrum of a film like these or of a defect.", "series": "O K edges: added H atoms in amorphous In₂O₃", "cell": {"name": "cell 4, site 143", "atoms_with_no_defect": "In72 O108", "side_Å": 13.44, "film's_density_g/cm³": 6.77}, "charge": "+1", "hydrogen_is": "a hydroxyl", "atoms_within_4_Å_of_the_defect_or_described_below,_by_their_numbers_in_this_cell,_xyz_in_Å": "H 180: 0.00 0.00 0.00; O 143: 0.39 0.38 0.83; O 85: -0.60 -0.75 -1.41; In 24: -0.09 1.18 -2.08; In 29: 0.65 -1.56 1.75; In 57: -2.56 -1.05 -0.41; O 139: -1.17 -2.41 0.84; In 67: -1.26 1.09 2.36; O 74: -1.86 1.98 -1.17; O 157: -2.77 0.48 1.05; O 161: 1.70 0.27 -2.64; In 69: 0.90 -1.71 -2.72; In 32: 3.03 1.17 1.11; O 129: -0.29 -0.43 3.45; O 179: 2.75 -0.77 2.00; O 119: 1.90 -2.95 0.49; O 162: -0.92 3.06 1.62; O 81: 2.98 2.41 -0.80; In 60: -1.09 3.75 -0.39", "O": "atom 143", "is": "a hydroxyl's O", "neighbours_(and_how_many_O_each_metal_has)": "In at 2.17 Å (6 O), In at 2.35 Å (6 O); H at 0.995 Å", "from_the_defect_Å": 0.99, "in_the_perfect_film": "In at 2.23 Å (6 O), In at 2.24 Å (6 O), In at 2.25 Å (6 O)", "moved_from_there_Å": 0.44, "initial-state_shift_in_r²SCAN_eV": 0.4, "of_which_the_change_from_the_perfect_film_eV": 0.64, "absorption_in_the_perfect_film": {"cross-section_in_Mb_at_every_0.5_eV_from_528_eV": {"r²SCAN, whole hole": "0.00 0.00 0.00 0.01 0.04 0.12 0.28 0.58 0.96 1.14 0.97 0.70 0.53 0.47 0.53 0.66 0.74 0.72 0.71 0.75 0.78 0.75 0.64 0.50 0.39 0.32 0.26 0.23 0.21 0.20 0.20 0.24 0.32 0.36 0.33 0.29 0.28 0.30 0.32 0.34 0.39", "r²SCAN, half a hole": "0.00 0.00 0.01 0.04 0.10 0.19 0.35 0.63 1.00 1.19 1.10 0.87 0.65 0.58 0.65 0.77 0.84 0.88 0.90 0.92 0.96 0.97 0.86 0.71 0.55 0.41 0.33 0.28 0.25 0.23 0.25 0.32 0.39 0.38 0.34 0.30 0.31 0.32 0.34 0.39 0.41", "LAK, whole hole": "0.00 0.00 0.00 0.01 0.04 0.12 0.28 0.57 0.97 1.16 0.97 0.69 0.53 0.47 0.52 0.64 0.73 0.70 0.67 0.70 0.74 0.71 0.61 0.49 0.39 0.32 0.27 0.24 0.22 0.21 0.21 0.25 0.32 0.36 0.32 0.29 0.27 0.29 0.31 0.34 0.38"}, "peaks_in_eV_(and_Mb)": {"r²SCAN, whole hole": "532.4 (1.14), 536.1 (0.75), 538.1 (0.78), 544.4 (0.36)", "r²SCAN, half a hole": "532.5 (1.19), 538.3 (0.97), 544.2 (0.39)", "LAK, whole hole": "532.4 (1.16), 536.1 (0.73), 538.1 (0.74), 544.4 (0.36)"}, "edge_eV": {"r²SCAN, whole hole": 530.92, "r²SCAN, half a hole": 530.72, "LAK, whole hole": 530.92}, "mean_energy_eV": {"r²SCAN, whole hole": 537.6, "r²SCAN, half a hole": 537.58, "LAK, whole hole": 537.59}}, "absorption_with_the_defect": {"cross-section_in_Mb_at_every_0.5_eV_from_528_eV": {"r²SCAN, whole hole": "0.00 0.00 0.00 0.00 0.00 0.00 0.01 0.03 0.10 0.24 0.46 0.71 0.81 0.75 0.58 0.46 0.51 0.74 1.01 1.03 0.96 1.08 1.08 0.93 0.80 0.73 0.67 0.61 0.49 0.42 0.39 0.35 0.32 0.32 0.37 0.39 0.34 0.30 0.31 0.34 0.37", "r²SCAN, half a hole": "0.00 0.00 0.00 0.00 0.00 0.01 0.03 0.07 0.15 0.27 0.46 0.67 0.82 0.79 0.62 0.47 0.46 0.60 0.73 0.72 0.75 0.93 1.06 1.12 1.09 1.03 1.07 0.99 0.80 0.69 0.59 0.49 0.43 0.46 0.50 0.45 0.38 0.36 0.37 0.40 0.43", "LAK, whole hole": "0.00 0.00 0.00 0.00 0.00 0.00 0.01 0.03 0.09 0.21 0.41 0.67 0.82 0.78 0.64 0.51 0.51 0.69 0.96 1.05 0.95 1.01 1.06 0.94 0.80 0.70 0.65 0.61 0.52 0.42 0.39 0.37 0.33 0.32 0.36 0.40 0.35 0.30 0.30 0.32 0.35"}, "peaks_in_eV_(and_Mb)": {"r²SCAN, whole hole": "534.0 (0.81), 537.2 (1.05), 538.7 (1.11), 545.4 (0.40)", "r²SCAN, half a hole": "534.2 (0.83), 537.2 (0.75), 539.6 (1.12), 541.1 (1.07), 545.0 (0.50)", "LAK, whole hole": "534.1 (0.83), 537.4 (1.06), 538.8 (1.07), 545.5 (0.40)"}, "edge_eV": {"r²SCAN, whole hole": 532.54, "r²SCAN, half a hole": 532.44, "LAK, whole hole": 532.63}, "mean_energy_eV": {"r²SCAN, whole hole": 539.12, "r²SCAN, half a hole": 539.62, "LAK, whole hole": 539.14}}, "change_from_the_perfect_film_eV": {"edge": {"r²SCAN, whole hole": 1.62, "r²SCAN, half a hole": 1.72, "LAK, whole hole": 1.71}, "mean energy": {"r²SCAN, whole hole": 1.51, "r²SCAN, half a hole": 2.04, "LAK, whole hole": 1.55}}, "run_times": ["r²SCAN ground state, with core levels and field gradients, in VASP, 2 runs (180 to 181 atoms): 463 to 721 s each on 16 vCPUs (AMD EPYC, Intel Xeon).", "r²SCAN single point with a core hole, and its absorption at that density, in VASP, 2 runs (180 to 181 atoms): 1,546 to 2,003 s each on 16 vCPUs (AMD EPYC, Intel Xeon).", "r²SCAN single point with half a core hole, and its absorption at that density, in VASP, 2 runs (180 to 181 atoms): 2,713 to 3,258 s each on 16 vCPUs (AMD EPYC, Intel Xeon).", "LAK single point with a core hole, and its absorption at that density, in VASP, 2 runs (180 to 181 atoms): 1,423 to 2,225 s each on 16 vCPUs (AMD EPYC, Intel Xeon).", "LAK ground state, with core levels and field gradients, in VASP, 2 runs (180 to 181 atoms): 908 to 985 s each on 16 vCPUs (AMD EPYC, Intel Xeon)."]}